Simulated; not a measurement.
{"formula": "Li3TaO4", "space_group": "C2/c", "property": "core-level shift in X-ray photoemission", "of": {"line": "Li 1s", "reference": "lithium, in space group 229"}, "method": {"name": "r²SCAN without spin–orbit coupling, with a core electron taken out of one atom in a supercell of 64 atoms, and the valence electrons relaxed (ΔSCF). Our own script subtracts the reference crystal's result", "program": "VASP 6.6.1, with our DFT code and pydefect 0.10.1 for a charged supercell's images", "known_error": "In our tests on 16 lines of oxides with a gap, 11 shifts were 0.4 to 1.5 eV above the measured ones, by 1.1 on average, and the others, which were Ti's and those of the narrow-gap Bi₂O₂Se, were up to 0.8 below them."}, "notes": ["The hole leaves the supercell charged. The screening part includes a correction of +0.69 eV for its periodic images, with the electrons' permittivity of 3.4 to 3.8 that our DFT code gives in r²SCAN.", "Counted from the valence band's top, as the known error's measurements of such crystals are too, a shift tells as much of that top as of the atom's charge. Counted from the Fermi level, as most spectra are, the line would lie higher by up to that top's real distance from the conduction band. The top is r²SCAN's, whose error differs between kinds of state, so a small shift between two crystals with unlike tops may be the functional's.", "The sites of Li are numbered as the structure lists them, and a value without a site is the mean over its atoms.", "A positive shift is a higher binding energy than the reference's. The initial-state part is from the level's depth in the ground state, and the screening part is positive where the hole is screened less well than in the reference. Satellites, vibrations and surfaces are left out.", "The level's depth is from the crystal's own cell, and the screening part from two runs of the supercell with the same settings, with the hole and without. There the hole's atom is a species of its own, and the others may have softer PAW files.", "The reference was calculated at its measured structure.", "The remaining notes are on the crystal's structure and ground state.", "In a wide-gap oxide of Ti, V, Nb, Ta, Mo or W, the gap in r²SCAN is typically 0 to 15% below the measured edge of absorption, by our tests."], "structure": {"cell": {"a": 8.481, "b": 8.495, "c": 9.28, "beta": 117.08}, "sites": [["Li", "8f", 0.0411, 0.1021, 0.1251], ["Li", "8f", 0.1809, 0.3767, 0.3636], ["Li", "8f", 0.1868, 0.1186, 0.8863], ["Ta", "8f", 0.0796, 0.3583, 0.6248], ["O", "8f", 0.0578, 0.3905, 0.1126], ["O", "8f", 0.0605, 0.1373, 0.6178], ["O", "8f", 0.1657, 0.3761, 0.8625], ["O", "8f", 0.1956, 0.1249, 0.3678]], "relaxed_in": "r²SCAN", "starting_structure": "a measured one from the Crystallography Open Database"}, "values": {"binding_energy_from_the_valence_band_top_eV": 52.63, "binding_energy_shift_eV": -2.07, "initial_state_part_eV": -4.5, "screening_part_eV": 2.43, "binding_energy_from_the_valence_band_top_by_site_eV": {"Li1": 52.61, "Li2": 52.63, "Li3": 52.65}, "binding_energy_shift_by_site_eV": {"Li1": -2.09, "Li2": -2.07, "Li3": -2.05}, "initial_state_part_by_site_eV": {"Li1": -4.59, "Li2": -4.46, "Li3": -4.46}, "screening_part_by_site_eV": {"Li1": 2.5, "Li2": 2.4, "Li3": 2.4}, "counted_from": "the valence band's top", "reference_counted_from": "the Fermi level"}, "ground_state": {"method": "r²SCAN", "program": "our DFT code", "energy_above_hull_meV_per_atom": 0, "magnetic_order": "none"}, "run_times": {"this_property": ["Our DFT code, r²SCAN DFPT permittivity and Born charges with their ground state (32 atoms, 32 k-points): 65 s on 16 vCPUs (AMD EPYC).", "pydefect, image-charge correction: 2 s on 4 vCPUs (AMD EPYC).", "Its runs, timed or not, include those on its reference."]}}